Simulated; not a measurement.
{"film": "amorphous In–Ga oxide (In:Ga = 1:5)", "defect": "an oxygen vacancy", "method": "Plane-wave PAW DFT in VASP 6.6.1, with the potentials In_d, Ga_d_GW, Zn, O and H, at 450 eV, in a periodic amorphous cell of about 72 metal atoms, made self-consistent at the one k-point (¼, ¼, ¼). Each run begins with a rough one in PBEsol, which in a charged cell gives a BRMIX warning, as it starts from neutral atoms. Every run is a single point at a structure that r²SCAN relaxed in our DFT code, in a cell that a learned potential had quenched. A defect's structure is a minimum from a search about one site. It needn't be the lowest there, nor its charge the stable one. The cell has one defect for about 100 O, and a uniform background cancels any charge. Its O are matched to the perfect film's by the least movement, which also names any vacant site, and a distance from the defect is from the nearest of that site and its H. r²SCAN and LAK are meta-GGAs, and HSE06 is a screened hybrid. A quadrupole coupling, as NMR sees it, is C_Q = eQV_zz/h, where V_zz is the largest principal value in size of the electric field gradient at the nucleus, with the atoms at rest and no spin. η is that tensor's asymmetry, from 0 to 1, and near 1 the sign of C_Q means little. Q is 2.85783 for ²H, −25.58 for ¹⁷O, 772 for ¹¹⁵In, 107 for ⁷¹Ga and 122 for ⁶⁷Zn, in mb (Pyykkö, Mol. Phys. 116, 1328, 2018), the last good to 8%. The cores are frozen, so their polarisation is left out. The atoms described are any H, any hydroxyl's O, the nearest metal to any H on metal and, where electrons are trapped, the nearby metal or pair of metals whose spheres gain most s electrons in r²SCAN. Beside an H, those must also match the metals that hold the electrons in our DFT code. If that leaves no O or no metal, the most changed one is added, which is that within 4 Å whose 1s level the defect moves most, up or down. In, Ga and Zn count as bonded to O within 2.65, 2.35 and 2.5 Å, and to H within 2.45, 2.2 and 2.25, and H to O within 1.3.", "film's_making": "The film is modelled by 8 cubic, periodic and stoichiometric cells of 180 atoms, with no surface and no hydrogen of their own. A learned potential cooled each from a melt, at 10 K/ps from 1,900 to 700 K, at no pressure. r²SCAN relaxed the cells to zero pressure, though a cube keeps a shear stress of about 1 GPa, and aged them: it put a vacancy (neutral, and +2) or a proton at each O, or a hydride beside each metal atom, relaxed, undid that and relaxed again, and kept any form that was over 0.04 eV lower with no O–O or metal–metal bond. A wider search can still find lower ones. A sputtered or ALD film isn't made so, and its structure may differ.", "known_errors": "Against PySCF's r²SCAN with all electrons in 11 small molecules, the gradients at In, Ga and Zn were on average 10 to 12% too small with the usual potentials, and 2 to 4% with semicore ones, which free the next s and p shells. With either they were about 4% too small at O, and 3% too large at H. In four cells of amorphous InGaZnO₄, semicore potentials raised In's by 10%, Ga's by 9% and Zn's by 4%. No value here is corrected for that. In five defects' cells with the usual potentials, a cutoff of 600 eV or four k-points moved an element's in r²SCAN by under 1% on average. No larger cell was tried, and no second code has repeated a film.", "lab_check": "Against seven measured couplings of Zn, Ga and O in crystalline oxides and hydroxides, r²SCAN's median miss was 20%, which misses our bar of 15%, LAK's 20% and HSE06's 18%. r²SCAN's were 20 to 26% too small at three Ga, 43% at the one Zn, and up to 17% too large at three O. With semicore potentials, which we tried afterwards, its median miss was 18%. We found none at In or H, or in a film.", "series": "Quadrupole couplings: oxygen vacancies in amorphous In–Ga oxide (In:Ga = 1:5)", "cell": {"name": "cell 6, site 127", "atoms_with_no_defect": "In12 Ga60 O108", "side_Å": 13.13, "film's_density_g/cm³": 5.5}, "charge": "+2", "metals_about_the_vacant_site_in_the_perfect_film": "InGa2", "atoms_within_4_Å_of_the_defect_or_described_below,_by_their_numbers_in_this_cell,_xyz_in_Å": "the vacant site: 0.00 0.00 0.00; Ga 63: 0.33 0.94 -1.93; O 143: -0.02 2.19 -0.65; In 7: -1.17 1.69 1.04; Ga 13: 0.66 -2.62 0.21; O 104: 1.75 -0.17 -2.11; O 100: -0.95 -2.39 1.09; O 176: 2.11 -1.72 0.74; Ga 41: 2.69 0.06 1.08; O 73: 1.64 0.70 2.38; O 135: -1.30 0.42 -2.67; O 158: -1.49 0.31 2.66; O 165: -2.94 0.88 0.18; O 144: 2.89 1.35 -0.22; O 114: 0.68 -2.72 -1.60; Ga 42: -1.27 -1.51 2.70; O 103: -0.20 2.86 2.50; Ga 68: 2.24 -2.08 -2.53", "nuclei": [{"nucleus": "¹⁷O of atom 143", "is": "the most changed O within 4 Å", "neighbours_(and_how_many_O_each_metal_has)": "Ga at 1.82 Å (4 O), Ga at 1.97 Å (4 O), In at 2.10 Å (5 O)", "from_the_defect_Å": 2.28, "in_the_perfect_film": "Ga at 1.86 Å (5 O), Ga at 1.87 Å (4 O), In at 2.22 Å (6 O)", "moved_from_there_Å": 0.4, "in_the_perfect_film_in_r²SCAN": {"C_Q_MHz": 4.84, "η": 0.54}, "C_Q_MHz": {"r²SCAN": 7.09, "LAK": 6.75, "HSE06": 7.26}, "η": {"r²SCAN": 0.21, "LAK": 0.24, "HSE06": 0.19}}, {"nucleus": "⁷¹Ga of atom 63", "is": "the most changed metal within 4 Å", "neighbours": "O at 1.81, 1.82, 1.86 and 1.92 Å; nearest metal Ga at 2.76 Å", "from_the_defect_Å": 2.17, "in_the_perfect_film": "O at 1.86, 1.86, 1.90, 1.91 and 2.14 Å; nearest metal Ga at 2.92 Å", "moved_from_there_Å": 0.26, "in_the_perfect_film_in_r²SCAN": {"C_Q_MHz": -16.0, "η": 0.83}, "C_Q_MHz": {"r²SCAN": 21.3, "LAK": 21.4, "HSE06": 22.1}, "η": {"r²SCAN": 0.99, "LAK": 0.98, "HSE06": 1.0}}], "other_atoms_within_4_Å": {"columns": "the atom (and its neighbours), its distance from the defect in Å, C_Q in MHz in the perfect film in r²SCAN, the same here in r²SCAN, LAK and HSE06, and η here in r²SCAN", "rows": ["In 7 (5 O, was 6 O) 2.30 -119 207 204 217 0.45", "Ga 13 (4 O) 2.71 -10.5 20.3 20.3 20.8 0.19", "O 104 (Ga4) 2.75 -2.63 -4.01 -3.81 -4.12 0.32", "O 100 (Ga3) 2.80 4.86 4.73 4.47 4.83 0.14", "O 176 (Ga3) 2.82 5.29 5.92 5.58 6.12 0.13", "Ga 41 (4 O) 2.90 24.7 27.7 27.7 28.9 0.79", "O 73 (InGa2) 2.97 4.76 3.68 3.30 3.93 0.83", "O 135 (InGa2) 3.00 5.51 5.91 5.55 6.12 0.72", "O 158 (InGa2) 3.06 6.06 6.63 6.31 6.79 0.24", "O 165 (InGa2) 3.07 5.87 5.75 5.34 5.96 0.15", "O 144 (Ga3) 3.20 5.48 5.53 5.24 5.69 0.34", "O 114 (Ga3) 3.23 4.06 4.10 3.78 4.26 0.32", "Ga 42 (4 O) 3.34 11.3 10.9 11.0 11.3 0.85", "O 103 (InGa2) 3.80 6.27 6.38 6.00 6.58 0.31", "Ga 68 (5 O) 3.97 -10.5 -8.3 -8.2 -8.7 0.79"]}, "run_times": ["r²SCAN ground state, with core levels and field gradients, in VASP, 2 runs (179 to 180 atoms): 633 to 748 s each on 16 vCPUs (Intel Xeon).", "LAK ground state, with core levels and field gradients, in VASP (179 atoms): 1,051 s on 16 vCPUs (AMD EPYC).", "HSE06 ground state, with core levels and field gradients, in VASP (179 atoms): 3,137 s on 16 vCPUs (Intel Xeon)."]}